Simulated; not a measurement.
{"formula": "Sr3Pd4Ge4", "space_group": "I-43m", "property": "electric field gradients and quadrupole couplings", "method": {"name": "r²SCAN", "program": "our DFT code", "known_error": "In our tests on 74 crystals, 83 quadrupole couplings of various elements lay typically 10% from the measured ones, and within 25% four times in five, though small ones can be far off."}, "notes": ["The gradients are for atoms at rest. Vzz is the tensor's principal value of largest size. A coupling is the size of eQVzz/h, for the isotope's tabulated quadrupole moment Q (Stone, IAEA, INDC(NDS)-0833, 2021).", "The gradient at Pd is what is left of large parts that cancel. In our repeats of gradients over 0.3 × 10²¹ V/m² that passed our other checks, our DFT code's and VASP's sizes differed by over a quarter at 3 of 36 sites of Pd and 12 of 55 of Pt."], "caution": "Some of these results are doubtful; see the notes after them.", "values": {"sites": {"Sr": {"Vzz_1e21_V_per_m2": -12.1, "asymmetry": 0.0, "isotope": "87Sr", "quadrupole_coupling_size_MHz": 89.2, "highest_NQR_line_MHz": 14.9}, "Pd": {"Vzz_1e21_V_per_m2": 1.15, "asymmetry": 0.0, "isotope": "105Pd", "quadrupole_coupling_size_MHz": 18.3, "highest_NQR_line_MHz": 5.49}, "Ge": {"Vzz_1e21_V_per_m2": -7.7, "asymmetry": 0.0, "Vzz_axis": "along ⟨111⟩ (towards a neighbouring Pd)", "isotope": "73Ge", "quadrupole_coupling_size_MHz": 36.5, "highest_NQR_line_MHz": 6.08}}}, "structure": {"cell": {"a": 7.849}, "sites": [["Sr", "6b", 0, 0.5, 0.5], ["Pd", "8c", 0.1402, 0.1402, 0.1402], ["Ge", "8c", 0.3174, 0.3174, 0.3174]], "relaxed_in": "r²SCAN", "starting_structure": "a calculated one from the Alexandria database"}, "ground_state": {"method": "r²SCAN", "program": "our DFT code", "energy_above_hull_meV_per_atom": 80, "magnetic_order": "none"}, "notes_on_the_results": {"notes": ["Among the atoms of Ge, Vzz lies along 4 different directions.", "By Löwdin's projections, Ge's p orbital along the axis of Vzz holds 1.03 electrons, and the two across it 0.96 each on average. These counts move charge from anions to cations, so they compare only between sites with like neighbours, and to about 0.03 electron. In our tests an imbalance of under 0.2 electron followed the gradient poorly.", "At Sr and Pd, a coarser mesh of k-points may change the gradient by up to a quarter, or by 0.04 × 10²¹ V/m² where it is small.", "The remaining notes are on the crystal's structure and ground state.", "The crystal lies 80 meV per atom above another structure of this formula, one from OQMD in space group Immm."]}, "run_times": {"this_property": ["Our DFT code, r²SCAN single point with electric field gradients, 2 runs (11 atoms): 31 s (8×8×8 k-mesh) and 48 s (10×10×10 k-mesh) on 4 vCPUs (Intel Xeon).", "Our DFT code, r²SCAN single point (11 atoms, 8×8×8 k-mesh): 38 s on 4 vCPUs (Intel Xeon).", "Together these used 7.8 vCPU-minutes."]}}